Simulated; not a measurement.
{"formula": "YZnInSe3", "space_group": "Cmcm", "property": "relaxed structure and formation energy", "method": {"name": "r²SCAN+rVV10", "program": "dft", "known_error": "On compounds with a large volume per atom in our tests, it missed measured formation enthalpies by 0.06 eV per atom and volumes by 1.7% on average. Its competing phases and elements may have used any of our builds. Put on one zero, their energies agreed within 0.13 meV per atom in nine of ten, but about one magnetic run in fifty ended in another state."}, "notes": ["The hull is built from a list of measured and predicted phases of these elements, in the same method. Most of those were relaxed by a learned potential and then loosely by DFT, which in a few left the potential's cell as it was.", "In our tests the cohesive energies of 22 transition metals missed by 0.4 eV per atom on average, and a compound carries its elements' errors in proportion.", "A label such as Se1 counts that element's sites, in the structure's order.", "Our list of phases has no other structure of this formula, so none was compared.", "The gap in r²SCAN+rVV10 is typically 20 to 30% too narrow, by our tests."], "caution": "Some of these results are doubtful; see the notes after them.", "values": {"formation_energy_eV_per_atom": -1.239, "energy_above_hull_meV_per_atom": 60, "cohesive_energy_eV_per_atom": 4.04, "band_gap_eV": 1.83, "gap_is_direct": true, "least_direct_gap_eV": 1.83, "density_g_per_cm3": 5.36, "volume_Å3_per_atom": 26.14, "magnetic_order": "none", "dimensions_of_bonding": 3, "is_polar": false, "nearest_neighbours_Å": {"Zn–Se": 2.43, "Y–Se": 2.86, "In–Se": 3.31}, "neighbours": {"Y": "6 Se (4 at 2.86 and 2 at 2.87 Å) [YSe₆ octahedron]", "Zn": "4 Se (2 at 2.43 and 2 at 2.53 Å) [ZnSe₄ tetrahedron]", "In": "8 Se (2 at 3.31, 4 at 3.32 and 2 at 3.78 Å) and 2 Zn at 3.63 Å [1 more Se at 4.52 Å]", "Se1": "2 Zn at 2.53 Å (107° apart), 2 Y at 2.87 Å and 2 In at 3.31 Å", "Se2": "1 Zn at 2.43 Å, 2 Y at 2.86 Å and 3 In (2 at 3.32 and 1 at 3.78 Å)"}, "shortest_distances_of_other_pairs_Å": {"Y–Zn": 3.43}, "lowest_mixture_of_other_formulas": [{"formula": "Y2Se3", "space_group": "Fddd", "share_of_atoms": 0.417, "formation_energy_eV_per_atom": -2.192, "structure_is_from": "the Materials Project"}, {"formula": "ZnSe", "space_group": "F-43m", "share_of_atoms": 0.333, "formation_energy_eV_per_atom": -0.828, "structure_is_from": "the Materials Project"}, {"formula": "InSe", "space_group": "R3m", "share_of_atoms": 0.167, "formation_energy_eV_per_atom": -0.654, "structure_is_from": "the Materials Project"}, {"formula": "In", "share_of_atoms": 0.083}], "energy_above_that_mixture_meV_per_atom": 60}, "structure": {"cell": {"a": 4.067, "b": 14.257, "c": 10.819}, "sites": [["Y", "4a", 0, 0, 0], ["Zn", "4c", 0, 0.4617, 0.25], ["In", "4c", 0, 0.7504, 0.25], ["Se", "4c", 0, 0.0675, 0.25], ["Se", "8f", 0, 0.3673, 0.0628]], "relaxed_in": "r²SCAN+rVV10", "before_relaxation": {"source": "a calculated one from the Open Quantum Materials Database", "space_group": "Cmcm", "cell": {"a": 4.088, "b": 14.652, "c": 10.914}, "sites": [["Y", "4a", 0, 0, 0], ["Zn", "4c", 0, 0.4634, 0.25], ["In", "4c", 0, 0.752, 0.25], ["Se", "4c", 0, 0.0681, 0.25], ["Se", "8f", 0, 0.37, 0.0631]]}}, "notes_on_the_results": {"notes": ["A learned potential took the relaxation's first steps, and DFT finished it. Its relaxation looked for no distortion of lower symmetry, except any that an order of spins or orbitals brings. A separate calculation of its harmonic phonons, in the same method, gave an imaginary mode. That may mean that the crystal would distort at 0 K. These values are for the structure as given.", "Through its 6 Se, Y shares edges with 2 Y, 4 Zn and 6 In, and corners with 2 Y (Y–Se–Y 141°) and 4 In. Through its 4 Se, Zn shares edges with 4 Y and 3 In, and corners with 2 Zn (Zn–Se–Zn 107°) and 4 In. Through its 8 Se, In shares faces with 2 In, edges with 6 Y, 3 Zn and 4 In, and corners with 4 Y and 4 Zn.", "The formation energy is relative to hcp Y (ferromagnetic in r²SCAN+rVV10, unlike the real metal; the moments lower that metal by about 40 meV per Y atom), hcp Zn, fcc In and trigonal Se.", "No moments survive from a start with parallel spins.", "The band gap is direct, at the zone-boundary point k = (0, 1, 0). Here k is in the reciprocal axes of the conventional cell."]}, "run_times": {"relaxation_and_ground_state": ["The learned potential PET-MAD, first guess at the structure, which DFT may not use (12 atoms): 19 s on 4 vCPUs (AMD EPYC).", "r²SCAN+rVV10 single point (12 atoms, 48 k-points, spin-polarised): 25 s on 4 vCPUs (AMD EPYC).", "r²SCAN+rVV10 relaxation, 2 runs (12 atoms): 11 s (144 k-points, 2 steps) and 14 s (48 k-points, 7 steps) on 16 vCPUs (AMD EPYC).", "r²SCAN+rVV10 single point with band energies (12 atoms, 48 k-points, bands at 52 k-points): 13 s on 16 vCPUs (AMD EPYC).", "r²SCAN+rVV10 single point with band energies, 2 runs (12 atoms, 48 k-points): 13 s (bands at 15 k-points) and 13 s (bands at 8 k-points) on 4 vCPUs (AMD EPYC).", "Together these used 15 vCPU-minutes."]}}